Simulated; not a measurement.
{"formula": "LaRuAl", "space_group": "Pnma", "property": "Mössbauer parameters", "of": {"nucleus": "99Ru"}, "method": {"name": "r²SCAN", "program": "dft", "known_error": "In our tests its isomer shifts missed 11 measured ones by 0.06 mm/s on average, of a range of 1.9."}, "notes": ["The parameters are for atoms at rest. Velocities are for the γ ray of 89.4 keV. The coupling is eQVzz, for the excited level's tabulated quadrupole moment Q of +231 mb (Stone, IAEA, INDC(NDS)-0833, 2021).", "The isomer shift is against Ru metal, from the density at the nucleus by a straight line that is fitted to the measured shifts of 11 sites. Four of those are complex ions, which we calculated in salts of our own choice. We haven't compared this nucleus's calculated couplings with measured ones."], "values": {"sites": {"Ru": {"isomer_shift_mm_per_s": -0.05, "quadrupole_coupling_mm_per_s": -0.61, "Vzz_1e21_V_per_m2": -7.86, "asymmetry": 0.1, "Vzz_axis": "at 51° to its shortest bond (to Al)"}}}, "structure": {"cell": {"a": 7.221, "b": 4.026, "c": 8.53}, "sites": [["La", "4c", 0.0274, 0.25, 0.1832], ["Ru", "4c", 0.2754, 0.25, 0.8742], ["Al", "4c", 0.1298, 0.25, 0.5507]], "relaxed_in": "r²SCAN", "starting_structure": "a calculated one from the Alexandria database"}, "ground_state": {"method": "r²SCAN", "program": "dft", "energy_above_hull_meV_per_atom": 66, "magnetic_order": "none"}, "notes_on_the_results": {"notes": ["By Löwdin's projections, Ru's d orbitals hold 7.62 electrons, and dxy + dx²−y² − (dxz + dyz)/2 − dz² is +0.10, with z along the axis of Vzz. These counts move charge from anions to cations, so they compare only between sites with like neighbours, and to about 0.03 electron. A positive imbalance makes Vzz more positive, but uneven p orbitals, which aren't counted, often outweigh it."]}, "run_times": {"this_property": ["r²SCAN single point with electric field gradients, 2 runs (12 atoms): 10 s (360 k-points) and 11 s (756 k-points) on 16 vCPUs (AMD EPYC).", "r²SCAN single point (12 atoms, 360 k-points): 15 s on 16 vCPUs (AMD EPYC).", "Together these used 9.6 vCPU-minutes."]}}